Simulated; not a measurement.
{"formula": "InAl3As4", "space_group": "P-43m", "property": "a dopant's or impurity's charge states, levels and formation energy", "of": {"defect": "interstitial F"}, "series": ["Guests between the atoms in InAl3As4 (P-43m)", "F between the atoms in different crystals"], "results": {"r²SCAN": {"method": {"name": "r²SCAN supercell at one k-point, searched from several starting structures in PBEsol, corrected for its size, and set against HSE06's band edges, with the energies of the states that are stable or nearly so from a larger supercell of 96 atoms", "program": "VASP 6.6.1 for the supercells and the alignment of the band edges, and our DFT code for the host's permittivities, gap in HSE06 and competing phases, with our own scripts for the search, the relaxations and the size correction", "known_error": "As it's run here, against 10 measured levels of interstitials (all in Si or Ge), this method was 0.08 eV off on average, or 7% of the gap (18% at worst), where guessing mid-gap is 27% off. Any that it didn't find in the gap (2) count as at its edge. That passed our mark. The tests of the method as it's run here weren't blind: the calculation, and our rules for which values count, were refined after results on those cases had been seen, though nothing was fitted to them. Formation energies were checked only for 8 interstitial 3d metals in Si, and were 0.43 eV (16%) from measured ones on average, and mostly too low.", "formation_energies": "They are VASP's, all raised by 0.05 eV, which is our DFT code's difference from it on single points at a charge of −1, each with its own elements. That is because VASP's PAW files here are lighter."}, "values": {"host_band_gap_in_HSE06_eV": 2.15, "stable_charges": [1, -1], "transition_levels": [{"charges": "+1/-1", "above_valence_band_eV": 0.25, "below_conduction_band_eV": 1.9}], "formation_energy_with_fermi_level_at_valence_band_top_eV": {"+1": 2.21, "-1": 2.7}, "formation_energy_with_fermi_level_in_mid_gap_eV": 1.62, "growth_for_these_energies": {"favours_the_defect": "most", "chemical_potentials_from_elements_at_0_K_eV": {"F": -4.75}, "in_equilibrium_with": ["the phases into which the crystal would decompose, in its place", "elemental As", "solid AlAs from the Materials Project", "solid AlF₃ from the Materials Project"]}}, "bader_charges": {"method": "Bader's partition of r²SCAN's density in our DFT code, on VASP's structures and spins, in units of e. They are usually much smaller than formal charges.", "by_the_cell's_charge": {"+1": {"guest": -0.87, "nearest_neighbours": [{"element": "Al", "count": 1, "mean_charge": 2.23, "in_the_perfect_crystal": 2.09}, {"element": "As", "count": 1, "mean_charge": -0.65, "in_the_perfect_crystal": -1.78}]}, "−1": {"guest": -0.98, "nearest_neighbours": [{"element": "Al", "count": 2, "mean_charge": 2.17, "in_the_perfect_crystal": 2.09}]}}}, "second_code": {"method": "Our DFT code repeated the stable states in r²SCAN as single points on VASP's structures and spins, with its own PAW files and its own energies of the elements. It then searched each for a lower electronic state, with the spin free and the atoms held. The structures, the band edges, any change in a larger supercell and any hydrogen-like estimate are taken from the first calculation, so those aren't checked.", "levels_above_valence_band": {"(+1/−1)": {"VASP_eV": 0.25, "dft_eV": 0.25, "difference_as_percent_of_the_gap": 0.1}}, "formation_energy_from_the_elements_in_mid_gap": {"VASP_eV": -3.18, "dft_eV": -3.13, "difference_as_percent": 1.7}, "search_by_charge": {"+1": "It found no state more than 0.05 eV lower.", "−1": "It found no state more than 0.05 eV lower."}}}, "HSE06": {"method": {"name": "HSE06 supercell at one k-point, with the atoms relaxed from where r²SCAN left them after a search in PBEsol, and corrected for its size, with r²SCAN's changes of energy in a larger supercell of 96 atoms", "program": "Our DFT code, after the semilocal runs in VASP 6.6.1, with our own scripts for the search, the relaxations and the size correction", "known_error": "As it's run here, against 9 measured levels of interstitials (all in Si or Ge), this method was 0.13 eV off on average, or 12% of the gap (28% at worst), where guessing mid-gap is 26% off. Any that it didn't find in the gap (2) count as at its edge. That missed our pass mark, since it lacked over a fifth of the levels. It gave no value for 1 more. The tests of the method as it's run here weren't blind: the calculation, and our rules for which values count, were refined after results on those cases had been seen, though nothing was fitted to them."}, "values": {"host_band_gap_eV": 2.15, "stable_charges": [1, -1], "transition_levels": [{"charges": "+1/-1", "above_valence_band_eV": 0.3, "below_conduction_band_eV": 1.85}]}}, "DD-RSH-CAM": {"method": {"name": "DD-RSH-CAM supercell at one k-point, with the atoms relaxed from where r²SCAN left them after a search in PBEsol, and corrected for its size, with r²SCAN's changes of energy in a larger supercell of 96 atoms", "program": "Our DFT code, after the semilocal runs in VASP 6.6.1, with our own scripts for the search, the relaxations and the size correction", "known_error": "As it's run here, against 9 measured levels of interstitials (all in Si or Ge), this method was 0.23 eV off on average, or 20% of the gap (54% at worst), and mostly too high, where guessing mid-gap is 26% off. Any that it didn't find in the gap (2) count as at its edge. That missed our pass mark, since it lacked over a fifth of the levels. It gave no value for 1 more. The tests of the method as it's run here weren't blind: the calculation, and our rules for which values count, were refined after results on those cases had been seen, though nothing was fitted to them."}, "values": {"host_band_gap_eV": 2.26, "stable_charges": [1, -1], "transition_levels": [{"charges": "+1/-1", "above_valence_band_eV": 0.37, "below_conduction_band_eV": 1.88}]}}}, "agreement": "The functionals r²SCAN, HSE06 and DD-RSH-CAM agree that this defect can turn positive (a donor level) or negative (an acceptor level), and that it is stable at a charge of +1 and −1. A level counts here however deep it is, and needn't dope the crystal. The one level that can be compared is (+1/−1): r²SCAN, HSE06 and DD-RSH-CAM put it 12%, 14% and 16% of the way up their gaps, and differ by 4% of the gap. These results aren't independent: the hybrids start from r²SCAN's structures and spins, or from each other's, and try no other charge, and r²SCAN takes HSE06's band edges.", "formation_energy_from_the_elements_in_mid_gap": {"about": "The guest comes from its element at 0 K, and any atom that it replaces returns to its own, so no compound limits their chemical potentials. The Fermi level is in the middle of HSE06's gap, and each method has its own lowest charge there. The elements have r²SCAN's structures and magnetic orders in each method, but for weak moments and moves worth under 0.05 eV, and any change that r²SCAN found in a larger supercell is added in each. Unless it's noted otherwise, the r²SCAN and rev-vdW-DF2 values are VASP's, shifted by our DFT code's difference from it on single points in r²SCAN. The HSE06 value comes from the same code and supercells as its levels, with no dispersion forces. The rev-vdW-DF2 value comes from single points in VASP on r²SCAN's structures and spins, at each charge within 0.5 eV of the lowest in r²SCAN. HSE06's and rev-vdW-DF2's formation energies haven't been checked against measurements.", "r²SCAN": {"program": "VASP, shifted towards our DFT code", "charge": -1, "energy_eV": -3.13}, "HSE06": {"program": "our DFT code", "charge": -1, "energy_eV": -2.9, "by_charge_with_fermi_level_at_valence_band_top_eV": {"+1": -2.42, "−1": -1.82}}, "rev-vdW-DF2": {"program": "VASP, shifted towards our DFT code", "charge": -1, "energy_eV": -3.12}, "agreement": {"on_the_sign": "they agree", "spread_eV": 0.23, "spread_as_percent_of_the_mean_size": 8}}, "explaining_quantities": {"about": "These are for the first supercell, and the charges that came out stable, except those whose energy is only an estimate. Each functional relaxes from the last one's structure, and stops once it's predicted to gain under 8 meV more (16 in r²SCAN, after its first step), so distances may be a few hundredths of an Å off its own minimum, or still the last one's. One k-point can split bonds that should be equal, by as much as 6% for a soft centre in a narrow gap, and so a splitting of that size doesn't show a real distortion. A guest's move off its site may be false too. Orbitals are Kohn–Sham ones at the supercell's one k-point, which misses the band edges, and count from that functional's own valence-band top with no correction for the cell's charge, so they aren't transition levels. The nearest atoms needn't all be bonded.", "host_band_edges_on_r²SCAN's_structure_with_the_mean_potentials_aligned": {"r²SCAN": {"valence_band_top_eV": 0.0, "conduction_band_bottom_eV": 1.87}, "HSE06": {"valence_band_top_eV": -0.21, "conduction_band_bottom_eV": 1.94}}, "host_static_permittivity_in_r²SCAN_principal_values": [11.2, 11.2, 11.2], "r²SCAN": {"moments_and_shares": "within VASP's atomic spheres", "by_charge": {"+1": {"nearest_atoms_Å": {"Al": [1.76, 3.2], "As": [2.02, 3.03]}, "largest_move_of_a_host_atom_Å": 0.77, "the_cell's_moment_μB": 0, "highest_filled_orbital": {"eV": -0.53, "percent_on_the_guest": 0}, "lowest_empty_orbital": {"eV": 1.11, "percent_on_the_guest": 14}}, "-1": {"nearest_atoms_Å": {"Al": [1.96, 1.97, 2.68], "In": [2.73]}, "largest_move_of_a_host_atom_Å": 0.38, "the_cell's_moment_μB": 0, "highest_filled_orbital": {"eV": -0.35, "percent_on_the_guest": 0}, "lowest_empty_orbital": {"eV": 2.3, "percent_on_the_guest": 0}}}}, "HSE06": {"moments_and_shares": "Hirshfeld's and Voronoi's, in our DFT code", "by_charge": {"+1": {"nearest_atoms_Å": {"Al": [1.76, 3.2], "As": [2.0, 3.06]}, "largest_move_of_a_host_atom_Å": 0.77, "the_cell's_moment_μB": 0, "highest_filled_orbital": {"eV": -0.58, "percent_on_the_guest": 0}, "lowest_empty_orbital": {"eV": 1.63, "percent_on_the_guest": 12}}, "-1": {"nearest_atoms_Å": {"Al": [1.96, 1.97, 2.68], "In": [2.73]}, "largest_move_of_a_host_atom_Å": 0.38, "the_cell's_moment_μB": 0, "highest_filled_orbital": {"eV": -0.4, "percent_on_the_guest": 0}, "lowest_empty_orbital": {"eV": 2.6, "percent_on_the_guest": 0}}}}, "DD-RSH-CAM": {"moments_and_shares": "Hirshfeld's and Voronoi's, in our DFT code", "by_charge": {"+1": {"nearest_atoms_Å": {"Al": [1.73, 3.24], "As": [1.92, 3.13]}, "largest_move_of_a_host_atom_Å": 0.72, "the_cell's_moment_μB": 0, "highest_filled_orbital": {"eV": -0.59, "percent_on_the_guest": 0}, "lowest_empty_orbital": {"eV": 1.9, "percent_on_the_guest": 11}}, "-1": {"nearest_atoms_Å": {"Al": [1.95, 1.96, 2.68], "In": [2.72]}, "largest_move_of_a_host_atom_Å": 0.39, "the_cell's_moment_μB": 0, "highest_filled_orbital": {"eV": -0.4, "percent_on_the_guest": 0}, "lowest_empty_orbital": {"eV": 2.69, "percent_on_the_guest": 0}}}}}, "structure": {"host": {"relaxed_in": "r²SCAN", "relaxed_by": "our DFT code", "cell": {"a": 5.781}, "sites": [["In", "1a", 0, 0, 0], ["Al", "3c", 0, 0.5, 0.5], ["As", "4e", 0.2605, 0.2605, 0.2605]], "starting_structure": "an ordered model of a disordered alloy, made by putting other elements into a structure from the Materials Project or the Crystallography Open Database and relaxing it with the learned potential PET-OMat"}, "defect_in_r²SCAN": {"supercell_vectors_Å": [[-5.781, -5.781, 5.781], [-5.781, 5.781, 5.781], [-5.781, 0.0, -11.561]], "the_16_nearest_atoms_from_the_guest_by_charge_Å": {"+1": [["Al", 1.32, -0.85, 0.79], ["As", -0.67, 1.39, -1.29], ["As", -0.24, -2.23, 2.05], ["Al", -1.95, 2.47, 0.55], ["In", -1.92, -0.61, -2.49], ["As", 2.52, 0.92, 1.95], ["As", 2.55, -2.14, -0.85], ["Al", 1.24, 2.44, -2.45], ["In", -1.75, -0.59, 3.41], ["As", -3.28, 0.92, 1.92], ["Al", -1.73, -3.49, 0.55], ["As", -3.26, -2.07, -0.81], ["As", -0.29, 3.68, 1.9], ["Al", 1.09, 2.3, 3.43], ["Al", 1.11, -3.48, -2.33], ["As", -0.26, -2.08, -3.84]], "-1": [["Al", -1.0, -1.17, 1.21], ["Al", -0.99, 1.23, -1.19], ["Al", 1.71, 1.47, 1.44], ["In", 1.76, -1.46, -1.48], ["As", -2.78, 0.09, 0.07], ["As", 0.26, 0.12, 2.92], ["As", 0.28, 2.94, 0.07], ["As", 0.26, -2.98, 0.04], ["As", 0.28, 0.07, -3.0], ["As", 3.24, 0.09, 0.04], ["In", -4.12, -1.46, -1.48], ["As", -2.43, -2.84, 2.72], ["Al", -4.14, 1.5, 1.48], ["As", -2.44, 2.74, -2.85], ["As", -2.5, 2.82, 2.8], ["Al", -1.16, -1.39, -4.34]]}}}, "notes": {"on all the methods": ["Charges from +1 to −1 were calculated, in a supercell of 48 atoms whose images lie 10.0 Å apart. There, at one mean-value k-point, away from Γ, VASP relaxed 97 defect structures with PBEsol, and then, with r²SCAN, the best at each charge that the defect held. A relaxation stops, often at its first step in the second functional, once it is predicted to gain under 4 meV more in the first or 8 meV in the second (16 after its first step), and that gain is counted. One that runs out of steps may have up to 50 meV left. The size correction (after Kumagai and Oba) uses a static permittivity of 11.2. Of the structures in PBEsol, 72 began from random places, at charges of +1, 0 and −1, and twelve of these came to no usable end. An earlier best structure at each such charge was also relaxed further in PBEsol, towards a tolerance of 0.2 meV. Where PBEsol left other forms near the best there, the lowest few were relaxed in r²SCAN too. Last, three in PBEsol began from the best structure of a nearby charge. That stage, with its finds carried to nearby charges, lowered the first supercell's own state by 0.09 eV at 0. Since the first supercell's size can decide between close structures, four more of them, at charges of +1 and −1, were relaxed in r²SCAN in a larger one too. No clearly lower state came of that.", "Only its likeliest places and some random ones were calculated, so a lower one may have been missed.", "A guest that takes a host atom's site, and leaves that atom between the others, can count as this defect too, but the search often misses such forms. The values aren't compared with those of the two as separate defects, which may cost less.", "Only the nearest neighbours are listed, so longer bonds may be left out.", "Every value leaves out spin–orbit coupling, which in r²SCAN narrows the host's gap by 0.10 eV (5%).", "The host was relaxed with its symmetry kept. On a coarser k-mesh that both codes took, VASP's gap with the supercell's PAW files differs from our DFT code's in HSE06 by +0.001 eV (+0.0%), and in DD-RSH-CAM by +0.015 eV (+0.7%).", "DD-RSH-CAM's share of exact exchange comes from the electronic permittivity in r²SCAN, and wasn't made self-consistent. Fitted to the screening in the random-phase approximation on r²SCAN's bands, its inverse range is 1.19 Å⁻¹.", "The search can still miss a lower structure. In 91 settled defects of a random sample, twelve further random starting structures at each charge that they held lowered the least energy at some Fermi level by over 0.1 eV in 11, in r²SCAN's first supercell. The median of those falls was 0.4 eV (17% of the gap), and the largest 1.9 eV. Counting unstable charges too, 27 of 424 states fell by over 0.1 eV. This record's search had one more round than was tested there, and how often that still misses a structure wasn't measured.", "At a charge of 0, the search's last stage replaced its earlier state, for a gain of under 0.5 eV. That earlier state could still be the lower in a larger supercell or a hybrid.", "To scale any error here, 0.1 eV is 4.6% of this crystal's gap in HSE06. The tests and other runs of ours that the methods' notes cite mostly used earlier builds of the programs."], "on r²SCAN": ["Aligned by the mean electrostatic potential, HSE06's valence-band top lies 0.21 eV below r²SCAN's, and its conduction-band bottom 0.07 eV above r²SCAN's, whose gap is 1.87 eV with the supercell's settings. Unless it is said below, a deep level stays put while those edges move, so its depth changes by that edge's shift.", "With r²SCAN, VASP also relaxed the states that are stable or nearly so in a larger supercell, of 96 atoms whose images lie 14.2 Å apart, and corrected them likewise. That changed their energies by +0.08 eV at +1, +0.05 eV at 0 and +0.01 eV at −1. The results include those changes, while the structures are the first cell's. Any other charge takes the change of the nearest one that was repeated. Counting from the valence-band top, the first cell alone gave (+1/−1) at 0.28 eV.", "The level (+1/−1) takes more than one electron at once (negative U), and there the charge 0 lies 0.16 eV higher by a hydrogen-like estimate.", "At a charge of −1, it has 2 Al at 1.97 Å. At a charge of +1, it has 1 Al at 1.76 Å and 1 As at 2.02 Å, and one As atom has moved 0.8 Å away from it.", "These energies put the crystal 11 meV per atom above its competing phases of other formulas, which is within the functional's error, so it is taken as level with them, which narrows the chemical potentials' range or fixes them. From its element at 0 K, whatever else that would form, it costs 4.75 eV less.", "F₂ is taken as no richer than at 1000 K and 1 bar, and all else is at 0 K.", "The chemical potentials rest on energies at 0 K in r²SCAN, by our DFT code, of the elements, the host and any competing phases, each relaxed within its symmetry and searched for lower magnetic states in small cells. Those phases were picked from lists of known and predicted crystals by earlier calculations and learned potentials' estimates, so one may have been missed. Unmeasured cells that seem to be only the host with a little of the guest weren't counted."], "on HSE06": ["Our DFT code then relaxed the perfect cell and three of the defect's structures in HSE06, on the same lattice. The perfect cell's atoms hardly moved. The valence-band top and the gap of 2.15 eV are HSE06's by our DFT code for the crystal's own cell, whose atoms were relaxed likewise, but on a k-mesh and with its symmetry kept. That hardly changed the gap.", "At each structure's end our DFT code searched for a lower electronic state, with the net spin free. The atoms were held in that search, so it can miss a state that is lower only once they have moved. For the states that count it found none more than 0.03 eV lower.", "With r²SCAN, VASP also relaxed the states that are stable or nearly so in a larger supercell, of 96 atoms whose images lie 14.2 Å apart, and corrected them likewise. That changed their energies by +0.08 eV at +1, +0.05 eV at 0 and +0.01 eV at −1. HSE06 wasn't run in that cell, and its energies at those charges are given the same changes. Any other charge takes the change of the nearest one that was repeated.", "As the Fermi level rises through the gap, the defect's charge goes from +1 to −1. (+1/−1) lies 0.30 eV above the valence-band top and 1.85 eV below the conduction-band bottom. It takes more than one electron at once (negative U), and there the charge 0 lies 0.21 eV higher by a hydrogen-like estimate.", "Counting from the valence-band top, the study from r²SCAN's energies, in the same gap, has (+1/−1) at 0.25 eV.", "At a charge of −1, it has 2 Al at 1.96 Å. At a charge of +1, it has 1 Al at 1.76 Å and 1 As at 2.00 Å, and one As atom has moved 0.8 Å away from it.", "The defect's own relaxation in HSE06 gained 0.02 eV at +1, 0.01 eV at 0 and 0.00 eV at −1."], "on DD-RSH-CAM": ["Our DFT code then relaxed the perfect cell and three of the defect's structures in DD-RSH-CAM, on the same lattice. The perfect cell's atoms hardly moved. The valence-band top and the gap of 2.26 eV are DD-RSH-CAM's by our DFT code for the crystal's own cell, whose atoms were relaxed likewise, but on a k-mesh and with its symmetry kept. That hardly changed the gap. DD-RSH-CAM's share of exact exchange falls from 100% at short range to 11% at long range, which is the inverse of the crystal's electronic permittivity, and is half way between at 0.4 Å.", "At each structure's end our DFT code searched for a lower electronic state, with the net spin free. The atoms were held in that search, so it can miss a state that is lower only once they have moved. For the states that count it found none more than 0.03 eV lower.", "With r²SCAN, VASP also relaxed the states that are stable or nearly so in a larger supercell, of 96 atoms whose images lie 14.2 Å apart, and corrected them likewise. That changed their energies by +0.08 eV at +1, +0.05 eV at 0 and +0.01 eV at −1. DD-RSH-CAM wasn't run in that cell, and its energies at those charges are given the same changes. Any other charge takes the change of the nearest one that was repeated.", "As the Fermi level rises through the gap, the defect's charge goes from +1 to −1. (+1/−1) lies 0.37 eV above the valence-band top and 1.88 eV below the conduction-band bottom. It takes more than one electron at once (negative U), and there the charge 0 lies 0.29 eV higher by a hydrogen-like estimate.", "Counting from the valence-band top, the study from r²SCAN's energies, in HSE06's gap of 2.2 eV, has (+1/−1) at 0.25 eV. That puts (+1/−1) 1.91 eV below HSE06's conduction-band bottom.", "At a charge of −1, it has 2 Al at 1.95 Å. At a charge of +1, it has 1 Al at 1.73 Å and 1 As at 1.92 Å, and one As atom has moved 0.7 Å away from it.", "The defect's own relaxation in DD-RSH-CAM gained 0.07 eV at +1, 0.03 eV at 0 and 0.01 eV at −1."]}, "run_times": ["HSE06 single point, with a search for lower states, in our DFT code (48 atoms): 222 s on 8 vCPUs (AMD EPYC).", "HSE06 relaxation, with a search for lower states, in our DFT code, 4 runs (48 to 49 atoms): 173 to 451 s each on 8 vCPUs (AMD EPYC).", "HSE06 band edges of the host in our DFT code, 2 runs (8 atoms): 11 to 12 s each on 16 vCPUs (AMD EPYC).", "HSE06 relaxation of the host's own cell in our DFT code (8 atoms): 13 s on 8 vCPUs (AMD EPYC).", "DD-RSH-CAM single point, with a search for lower states, in our DFT code (48 atoms): 309 s on 8 vCPUs (AMD EPYC).", "DD-RSH-CAM relaxation, with a search for lower states, in our DFT code, 4 runs (48 to 49 atoms): 170 to 790 s each on 8 vCPUs (AMD EPYC, Intel Xeon).", "DD-RSH-CAM band edges of the host in our DFT code, 2 runs (8 atoms): 15 to 16 s each on 16 vCPUs (AMD EPYC).", "DD-RSH-CAM relaxation of the host's own cell in our DFT code (8 atoms): 19 s on 8 vCPUs (AMD EPYC).", "HSE06 single point of a reference in our DFT code (2 atoms): 5 s on 8 vCPUs (AMD EPYC).", "r²SCAN single point, with a search for lower states, in our DFT code, 3 runs (48 to 49 atoms): 41 to 91 s each on 8 vCPUs (AMD EPYC, Intel Xeon).", "r²SCAN single point of a reference in our DFT code (2 atoms): 5 s on 8 vCPUs (AMD EPYC)."]}